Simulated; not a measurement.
{"formula": "Mo2Ru5GaB2", "space_group": "P4/mbm", "property": "electric field gradients and quadrupole couplings", "method": {"name": "r²SCAN", "program": "dft", "known_error": "In our tests on 74 crystals, 83 quadrupole couplings of various elements lay typically 10% from the measured ones, and within 25% four times in five, though small ones can be far off."}, "notes": ["The gradients are for atoms at rest. Vzz is the tensor's principal value of largest size. A coupling is the size of eQVzz/h, for the isotope's tabulated quadrupole moment Q (Stone, IAEA, INDC(NDS)-0833, 2021). A site's number counts its element's sites in the structure's order."], "caution": "Some of these results are doubtful; see the notes after them.", "values": {"sites": {"Mo": {"Vzz_1e21_V_per_m2": -7.92, "asymmetry": 0.83, "isotope": "95Mo", "quadrupole_coupling_size_MHz": 4.22, "highest_NQR_line_MHz": 1.15}, "Ru1": {"Vzz_1e21_V_per_m2": 2.05, "asymmetry": 0.8, "isotope": "101Ru", "quadrupole_coupling_size_MHz": 22.8, "highest_NQR_line_MHz": 6.23}, "Ru2": {"Vzz_1e21_V_per_m2": 3.31, "asymmetry": 0.59, "isotope": "101Ru", "quadrupole_coupling_size_MHz": 36.8, "highest_NQR_line_MHz": 10.4}, "Ga": {"Vzz_1e21_V_per_m2": 2.41, "asymmetry": 0.0, "Vzz_axis": "along c", "isotope": "69Ga", "quadrupole_coupling_size_MHz": 9.98, "highest_NQR_line_MHz": 4.99}, "B": {"Vzz_1e21_V_per_m2": 0.26, "asymmetry": 0.56, "isotope": "11B", "quadrupole_coupling_size_MHz": 0.257, "highest_NQR_line_MHz": 0.135}}}, "structure": {"cell": {"a": 9.259, "c": 2.891}, "sites": [["Mo", "4g", 0.1783, 0.6783, 0], ["Ru", "2c", 0, 0.5, 0.5], ["Ru", "8j", 0.0673, 0.2163, 0.5], ["Ga", "2a", 0, 0, 0], ["B", "4g", 0.3749, 0.8749, 0]], "relaxed_in": "r²SCAN", "starting_structure": "a calculated one from the Alexandria database"}, "ground_state": {"method": "r²SCAN", "program": "dft", "energy_above_hull_meV_per_atom": 0, "magnetic_order": "none"}, "notes_on_the_results": {"notes": ["By Löwdin's projections, Ga's p orbital along the axis of Vzz holds 0.72 electrons, and the two across it 0.84 each on average. These counts move charge from anions to cations, so they compare only between sites with like neighbours, and to about 0.03 electron. In our tests an imbalance of under 0.2 electron followed the gradient poorly.", "At Mo, Ru1, Ru2 and B, a coarser mesh of k-points may change the gradient by up to a quarter, or by 0.04 × 10²¹ V/m² where it is small.", "Where the asymmetry is near 1, Vzz's sign and axis say little."]}, "run_times": {"this_property": ["r²SCAN single point with electric field gradients, 2 runs (20 atoms): 9 s (352 k-points) and 20 s (750 k-points) on 16 vCPUs.", "r²SCAN single point (20 atoms, 352 k-points): 24 s on 16 vCPUs (Intel Xeon).", "Together these used 14 vCPU-minutes."]}}